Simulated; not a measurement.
{"formula": "La2YbRhO6", "space_group": "P2_1/c", "property": "relaxed structure and formation energy", "method": {"name": "r²SCAN", "program": "our DFT code", "known_error": "On oxides and halides in our tests, it missed measured formation enthalpies by 0.07 eV per atom and volumes by 1% on average. Its competing phases and elements may have used any of our builds. Put on one zero, their energies agreed within 0.13 meV per atom in nine of ten, but about one magnetic run in fifty ended in another state."}, "notes": ["A learned potential took the relaxation's first steps, and DFT finished it. No distortion of lower symmetry was looked for, except any that an order of spins or orbitals brings, so the crystal may be unstable against one.", "The values with spin–orbit coupling rest on a further run, with no atom moved and the spins started along c. All the others leave it out. In our tests on six compounds, our DFT code and VASP differed by 0.01 eV per atom on average in the coupling's effect on the formation energy.", "The hull is built from a list of measured and predicted phases of these elements, in the same method. Most of those were relaxed by a learned potential and then loosely by DFT, which in a few left the potential's cell as it was.", "In our tests the cohesive energies of 22 transition metals missed by 0.4 eV per atom on average, and a compound carries its elements' errors in proportion.", "A label such as O1 counts that element's sites, in the structure's order.", "The formation energy is relative to double hcp La, fcc Yb, fcc Rh and O₂ molecules.", "Our list of phases has no other structure of this formula, so none was compared.", "r²SCAN binds trivalent Yb too weakly, by about 0.6 eV for each Yb atom beyond its usual error, and divalent YbCl₂ by 0.4, in our tests against measurement. It also puts Yb's filled 4f levels too high, which narrows the gap of a compound of divalent Yb or closes it.", "Beside the open 4f shell of trivalent Ce, Eu or Yb, the gap in r²SCAN usually opens at the 4f levels, and was 4 to 8 times too narrow in our tests on five oxides.", "r²SCAN can choose the wrong magnetic order, or give one to a crystal that really has none."], "caution": "Some of these results are doubtful; see the notes after them.", "structure": {"cell": {"a": 5.701, "b": 5.844, "c": 9.858, "beta": 124.52}, "sites": [["La", "4e", 0.2659, 0.0517, 0.7515], ["Yb", "2a", 0, 0, 0], ["Rh", "2d", 0.5, 0, 0.5], ["O", "4e", 0.1565, 0.032, 0.2592], ["O", "4e", 0.2637, 0.6963, 0.0545], ["O", "4e", 0.3623, 0.2087, 0.053]], "relaxed_in": "r²SCAN", "before_relaxation": {"source": "a calculated one from the Open Quantum Materials Database", "space_group": "P2_1/c", "cell": {"a": 5.642, "b": 5.866, "c": 9.822, "beta": 124.62}, "sites": [["La", "4e", 0.2658, 0.0595, 0.7494], ["Yb", "2a", 0, 0, 0], ["Rh", "2d", 0.5, 0, 0.5], ["O", "4e", 0.1564, 0.0375, 0.2642], ["O", "4e", 0.2643, 0.6881, 0.0544], ["O", "4e", 0.3778, 0.2126, 0.0586]]}}, "values": {"formation_energy_eV_per_atom": -2.973, "energy_above_hull_meV_per_atom": 10, "cohesive_energy_eV_per_atom": 6.21, "band_gap_eV": 0.42, "gap_is_direct": false, "least_direct_gap_eV": 0.44, "density_g_per_cm3": 7.97, "volume_Å3_per_atom": 13.53, "magnetic_order": "ferromagnetic", "kind_of_order_is_decided_in_this_method": false, "net_moment_μB_per_formula_unit": 1.0, "formation_energy_with_spin_orbit_eV_per_atom": -2.987, "band_gap_with_spin_orbit_eV": 0.4, "dimensions_of_bonding": 3, "is_polar": false, "nearest_neighbours_Å": {"Rh–O": 2.06, "Yb–O": 2.19, "La–O": 2.4}, "neighbours": {"La": "8 O at 2.40 to 2.93 Å [2 more O at 3.39 to 3.48 Å]", "Yb": "6 O at 2.19 Å [YbO₆ octahedron]", "Rh": "6 O at 2.06 Å [RhO₆ octahedron]", "O1": "1 Rh at 2.06 Å, 1 Yb at 2.19 Å and 2 La at 2.40 and 2.52 Å", "O2": "1 Rh at 2.06 Å, 1 Yb at 2.19 Å and 3 La (1 at 2.42, 1 at 2.68 and 1 at 2.93 Å)", "O3": "1 Rh at 2.06 Å, 1 Yb at 2.19 Å and 3 La (1 at 2.43, 1 at 2.70 and 1 at 2.85 Å)"}, "shortest_distances_of_other_pairs_Å": {"La–Rh": 3.31, "La–Yb": 3.32, "La–La": 3.97}, "lowest_mixture_of_other_formulas": [{"formula": "LaRhO3", "space_group": "Pnma", "share_of_atoms": 0.5, "formation_energy_eV_per_atom": -2.389, "structure_is_from": "the Materials Project"}, {"formula": "LaYbO3", "space_group": "Pnma", "share_of_atoms": 0.5, "formation_energy_eV_per_atom": -3.577, "structure_is_from": "the Materials Project"}], "energy_above_that_mixture_meV_per_atom": 10}, "notes_on_the_results": {"notes": ["Through its 8 O, La shares faces with 1 Yb and 1 Rh, edges with 4 La, 2 Yb and 2 Rh, and corners with 6 La, 1 Yb and 1 Rh. Through its 6 O, Yb shares faces with 2 La, edges with 4 La, and corners with 2 La and 6 Rh. Through its 6 O, Rh shares faces with 2 La, edges with 4 La, and corners with 2 La and 6 Yb.", "The magnetic order is undecided, since the lowest states are too close to rank with confidence.", "The band gap runs from the top of the valence bands at the zone-boundary point k = (0.5, 0, 0) in the majority spin to the bottom of the conduction bands at a point near k = (0.5, 0.29, −0.3) in the other. The least direct gap within one spin lies at a point near k = (0.44, 0.4, −0.36). Here k is in the reciprocal axes of the conventional cell.", "Spin–orbit coupling changes the gap by at most a third, and on average narrows the direct gaps by under a third of the least one, so the bands are taken not to be inverted by it."]}, "run_times": {"relaxation_and_ground_state": ["The learned potential PET-MAD, first guess at the structure, which DFT may not use (20 atoms): 17 s on 4 vCPUs (AMD EPYC).", "Our DFT code, r²SCAN single point, 2 runs (20 atoms): 11 s (72 k-points, light settings) and 27 s (36 k-points, spin-polarised) on 4 vCPUs (AMD EPYC).", "Our DFT code, r²SCAN single point, 16 runs (spin-polarised): from 8 s (20 atoms, 72 k-points, light settings) to 48 s (40 atoms, 36 k-points, light settings) on 16 vCPUs, summing to 6.2 min.", "Our DFT code, r²SCAN relaxation (20 atoms, 72 k-points, spin-polarised, 8 steps): 28 s on 16 vCPUs (AMD EPYC).", "Our DFT code, r²SCAN single point with band energies, 4 runs (20 atoms, spin-polarised): from 10 s (48 k-points, bands at 19 k-points) to 48 s (160 k-points, bands at 70 k-points) on 16 vCPUs, summing to 1.8 min.", "Our DFT code, r²SCAN+SOC single point with band energies, 2 runs (20 atoms, 48 k-points): 32 s (bands at 19 k-points) and 64 s (with a search for the band edges over many further k-points) on 16 vCPUs.", "Together these used 2.8 vCPU-hours."]}}